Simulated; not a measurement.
{"formula": "Ba2GaSnSe5", "space_group": "Cmc2_1", "property": "orbital make-up of the electronic states", "method": {"name": "r²SCAN+rVV10, with Löwdin's projections of the states", "program": "our DFT code", "known_error": "In our tests on 61 crystals, our DFT code and VASP agreed within 0.05 eV on a centre and 1 point on a share nine times in ten, but another choice of orbitals often changes a share by 10 to 60% of itself, and typically moves a centre by 0.1 eV, or by 0.3 for an early metal's d and 0.7 for a metal's p."}, "notes": ["Our DFT code projects the states on free atoms' orbitals, made orthogonal by Löwdin's method, and our own script averages over energy, so counts and shares are approximate.", "A shell's centre is the mean energy of the middle 80% of its filled states, over all its element's atoms, and its marks are the means around their 10% and 90% points. Its count includes its share of the bonds, so a formally empty shell has one too.", "Energies are from the Fermi level, and states are counted down to −17 eV. A shell may have gaps between its marks, so its centre is a mean and needn't be a level. Weight in a distant band can pull a mark far out, and the centre too.", "Densities of states are of both spins, and are converged to about 5%, except beside narrow peaks and in dips. Those at the Fermi level are averaged over about 0.1 eV, so beside a steep edge they take in its tail.", "The rest of the states lies in shells that aren't named, such as most elements' outer s, or in no orbital, as between the atoms. Most metals' empty p shells aren't projected on, so their neighbours' counts and shares take in part of that weight.", "The empty d shell of Ba is projected on for the shares, and not for the counts.", "The d shell of Ba is wide enough to take in part of the neighbours' states, so its weight at the Fermi level can be too high.", "These states are calculated without spin–orbit coupling, which would split Ba 5p, Se 4p and Sn 5p."], "structure": {"cell": {"a": 4.261, "b": 19.027, "c": 12.768}, "sites": [["Ba", "4a", 0, 0.1145, 0], ["Ba", "4a", 0, 0.1244, 0.3754], ["Ga", "4a", 0, 0.4352, 0.2457], ["Sn", "4a", 0, 0.2153, 0.6609], ["Se", "4a", 0, 0.0483, 0.6437], ["Se", "4a", 0, 0.2862, 0.0185], ["Se", "4a", 0, 0.312, 0.3093], ["Se", "4a", 0, 0.3531, 0.6855], ["Se", "4a", 0, 0.4984, 0.4056]], "relaxed_in": "r²SCAN+rVV10", "starting_structure": "a calculated one from the Alexandria database"}, "values": {"filled_shells": {"Ba 5p": {"electrons_per_atom": 6.0, "centre_eV": -13.04, "lower_mark_eV": -13.9, "upper_mark_eV": -12.1}, "Ga 4s": {"electrons_per_atom": 1.1, "centre_eV": -7.49, "lower_mark_eV": -13.8, "upper_mark_eV": -4.8}, "Ga 4p": {"electrons_per_atom": 1.7, "centre_eV": null, "lower_mark_eV": null, "upper_mark_eV": -2.4}, "Sn 5s": {"electrons_per_atom": 1.6, "centre_eV": -6.52, "lower_mark_eV": -10.9, "upper_mark_eV": -0.3}, "Sn 5p": {"electrons_per_atom": 1.9, "centre_eV": null, "lower_mark_eV": null, "upper_mark_eV": -2.5}, "Se 4p": {"electrons_per_atom": 4.9, "centre_eV": -2.6, "lower_mark_eV": -5.2, "upper_mark_eV": -1.5}}, "states_at_the_fermi_level_per_eV_per_atom": 0.3, "mean_states_per_eV_per_atom_in_ranges_from_the_fermi_level": {"−1.5 to 0 eV": 0.23, "−0.3 to 0 eV": 0.26, "0 to 0.3 eV": 0.28, "0 to 1.5 eV": 0.11}, "shares_at_the_fermi_level_percent": {"Se 4p": 52, "Sn 5s": 29, "Ba 5d": 9, "Sn 5p": 3, "Ga 4p": 1, "Ga 4s": 1, "the rest": 4}, "states_at_the_fermi_level_per_eV_per_atom_of_its_element": {"Ba 5d": 0.11, "Ga 4s": 0.028, "Ga 4p": 0.035, "Sn 5s": 0.77, "Sn 5p": 0.093, "Se 4p": 0.28}}, "ground_state": {"method": "r²SCAN+rVV10", "program": "our DFT code", "energy_above_hull_meV_per_atom": 49, "magnetic_order": "none"}, "notes_on_the_results": {"notes": ["Part of Ga 4p lies far down, among the s bands, which pull its lower mark down to −13.5 eV, and can pull its centre too, which comes out at −6.25 eV, so neither is given as a value.", "Part of Sn 5p lies far down, among the s bands, which pull its lower mark down to −13.3 eV, and can pull its centre too, which comes out at −5.10 eV, so neither is given as a value.", "Within 1.5 eV of the Fermi level the density of states, per eV and atom and averaged over about 0.1 eV, is highest (1.14) at the lower end of that range. Unaveraged, it is under 0.002, as in a gap or a very light band, from about −1.02 to −0.72 eV."]}, "run_times": {"this_property": ["Our DFT code, r²SCAN+rVV10 single point with density of states, 2 runs (18 atoms, 243 k-points, 1,536-point k-mesh for the density of states): 5.7 to 6.1 min each on 16 vCPUs (AMD EPYC).", "Of these, the runs added for the analysis of the shells (methods run: r²SCAN+rVV10) used 91 vCPU-minutes.", "Of these, the runs added for the analysis of the Fermi level (methods run: r²SCAN+rVV10) used 97 vCPU-minutes.", "A calculation may also rest on runs that weren't added for it."]}}